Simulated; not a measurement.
{"series": "Responses to fields and strains: Wurtzites with 6 Zn on cation sites and 2 anion vacancies, in a cell of 48 formula units, stress-free", "what_changes": "the host", "about": "These values are gathered from the members' own records, and the series may have further members that aren't given here. A pair of members is compared in the methods that have both. The methods disagree on it if two put it in opposite orders, each by more than any stated margin, and it's otherwise too close to tell if one is within that margin. Signs are counted likewise. A percentage is null where the mean size is within the margin. Agreement between methods doesn't show that they're right.", "quantities": [{"quantity": "the wurtzite phase's static permittivity along c", "methods_and_checks": [{"for": ["AlN", "Al0.75Sc0.25N", "Al0.67Sc0.33N"], "about": "DFT, for one domain at 0 K, from structures that the learned potential PET-MAD proposed. Each functional has its own relaxations. Against measurements, the static permittivity of stress-free cells in r²SCAN+rVV10 had errors of −35 to +15% (9 values) in AlN and its alloys."}, {"for": ["GaN"], "about": "DFT, for one domain at 0 K, from structures that the learned potential PET-MAD proposed. Each functional has its own relaxations. Against measurements, the static permittivity of stress-free cells in r²SCAN+rVV10 had errors of +0 to +1% (2 values) in GaN."}], "members": [{"member": "AlN", "r²SCAN+rVV10": 9.6, "r²SCAN": 9.58, "PBEsol": 10.3, "LDA": 10.02, "HSE06": 9.37}, {"member": "GaN", "r²SCAN+rVV10": 10.72, "r²SCAN": 10.75, "PBEsol": 11.48, "LDA": 10.98, "HSE06": 10.19}, {"member": "Al0.75Sc0.25N", "r²SCAN+rVV10": 13.7, "r²SCAN": 13.58, "PBEsol": 14.88, "LDA": 14.63, "HSE06": 13.28}, {"member": "Al0.67Sc0.33N", "r²SCAN+rVV10": 14.68, "r²SCAN": 14.6, "PBEsol": 15.87, "LDA": 15.74, "HSE06": 14.26}], "agreement": {"margin": 0.05, "all methods": {"on_each_member's_sign": {"agree": 4, "disagree": 0}, "on_each_pair's_order": {"agree": 6, "disagree": 0}}, "r²SCAN against r²SCAN+rVV10": {"on_each_member's_sign": {"agree": 4, "disagree": 0}, "on_each_pair's_order": {"agree": 6, "disagree": 0}, "mean_difference": -0.0475, "mean_absolute_difference_as_percent_of_the_mean_size": 0.5, "mean_absolute_difference_in_changes_between_members_as_percent_of_their_mean_size": 2.8}, "PBEsol against r²SCAN+rVV10": {"on_each_member's_sign": {"agree": 4, "disagree": 0}, "on_each_pair's_order": {"agree": 6, "disagree": 0}, "mean_difference": 0.958, "mean_absolute_difference_as_percent_of_the_mean_size": 7.9, "mean_absolute_difference_in_changes_between_members_as_percent_of_their_mean_size": 10.4}, "LDA against r²SCAN+rVV10": {"on_each_member's_sign": {"agree": 4, "disagree": 0}, "on_each_pair's_order": {"agree": 6, "disagree": 0}, "mean_difference": 0.668, "mean_absolute_difference_as_percent_of_the_mean_size": 5.5, "mean_absolute_difference_in_changes_between_members_as_percent_of_their_mean_size": 16.0}, "HSE06 against r²SCAN+rVV10": {"on_each_member's_sign": {"agree": 4, "disagree": 0}, "on_each_pair's_order": {"agree": 6, "disagree": 0}, "mean_difference": -0.4, "mean_absolute_difference_as_percent_of_the_mean_size": 3.3, "mean_absolute_difference_in_changes_between_members_as_percent_of_their_mean_size": 4.9}}}, {"quantity": "the wurtzite phase's e33, in C/m²", "methods_and_checks": [{"for": ["AlN", "Al0.75Sc0.25N", "Al0.67Sc0.33N"], "about": "DFT, for one domain at 0 K, from structures that the learned potential PET-MAD proposed. Each functional has its own relaxations. Against measurements, the constants e of stress-free cells in r²SCAN+rVV10 had errors of −13 to +24% (14 values) in AlN and its alloys."}, {"for": ["GaN"], "about": "DFT, for one domain at 0 K, from structures that the learned potential PET-MAD proposed. Each functional has its own relaxations. This quantity wasn't checked against measurements in GaN."}], "members": [{"member": "AlN", "r²SCAN+rVV10": 1.45, "r²SCAN": 1.4, "PBEsol": 1.51, "LDA": 1.57, "HSE06": 1.44}, {"member": "GaN", "r²SCAN+rVV10": 0.8, "r²SCAN": 0.74, "PBEsol": 0.75, "LDA": 0.81, "HSE06": 0.77}, {"member": "Al0.75Sc0.25N", "r²SCAN+rVV10": 2.33, "r²SCAN": 2.2, "PBEsol": 2.54, "LDA": 2.7, "HSE06": 2.28}, {"member": "Al0.67Sc0.33N", "r²SCAN+rVV10": 2.5, "r²SCAN": 2.45, "PBEsol": 2.64, "LDA": 2.74, "HSE06": 2.49}], "agreement": {"margin": 0.015, "all methods": {"on_each_member's_sign": {"agree": 4, "disagree": 0}, "on_each_pair's_order": {"agree": 6, "disagree": 0}}, "r²SCAN against r²SCAN+rVV10": {"on_each_member's_sign": {"agree": 4, "disagree": 0}, "on_each_pair's_order": {"agree": 6, "disagree": 0}, "mean_difference": -0.0725, "mean_absolute_difference_as_percent_of_the_mean_size": 4.1, "mean_absolute_difference_in_changes_between_members_as_percent_of_their_mean_size": 4.2}, "PBEsol against r²SCAN+rVV10": {"on_each_member's_sign": {"agree": 4, "disagree": 0}, "on_each_pair's_order": {"agree": 6, "disagree": 0}, "mean_difference": 0.09, "mean_absolute_difference_as_percent_of_the_mean_size": 6.5, "mean_absolute_difference_in_changes_between_members_as_percent_of_their_mean_size": 14.4}, "LDA against r²SCAN+rVV10": {"on_each_member's_sign": {"agree": 4, "disagree": 0}, "on_each_pair's_order": {"agree": 6, "disagree": 0}, "mean_difference": 0.185, "mean_absolute_difference_as_percent_of_the_mean_size": 10.5, "mean_absolute_difference_in_changes_between_members_as_percent_of_their_mean_size": 20.1}, "HSE06 against r²SCAN+rVV10": {"on_each_member's_sign": {"agree": 4, "disagree": 0}, "on_each_pair's_order": {"agree": 6, "disagree": 0}, "mean_difference": -0.025, "mean_absolute_difference_as_percent_of_the_mean_size": 1.4, "mean_absolute_difference_in_changes_between_members_as_percent_of_their_mean_size": 2.3}}}, {"quantity": "the wurtzite phase's d33 with its plane clamped, in pm/V", "methods_and_checks": [{"for": ["AlN", "Al0.75Sc0.25N", "Al0.67Sc0.33N"], "about": "DFT, for one domain at 0 K, from structures that the learned potential PET-MAD proposed. Each functional has its own relaxations. Against measurements, the constants d of stress-free cells in r²SCAN+rVV10 had errors of −22 to +28% (9 values) in AlN and its alloys."}, {"for": ["GaN"], "about": "DFT, for one domain at 0 K, from structures that the learned potential PET-MAD proposed. Each functional has its own relaxations. This quantity wasn't checked against measurements in GaN."}], "members": [{"member": "AlN", "r²SCAN+rVV10": 4.37, "r²SCAN": 4.22, "PBEsol": 4.91, "LDA": 4.85, "HSE06": 4.33}, {"member": "GaN", "r²SCAN+rVV10": 2.3, "r²SCAN": 2.15, "PBEsol": 2.29, "LDA": 2.3, "HSE06": 2.22}, {"member": "Al0.75Sc0.25N", "r²SCAN+rVV10": 11.65, "r²SCAN": 10.67, "PBEsol": 14.63, "LDA": 15.36, "HSE06": 11.23}, {"member": "Al0.67Sc0.33N", "r²SCAN+rVV10": 13.84, "r²SCAN": 13.42, "PBEsol": 16.31, "LDA": 16.4, "HSE06": 13.86}], "agreement": {"margin": 0.05, "all methods": {"on_each_member's_sign": {"agree": 4, "disagree": 0}, "on_each_pair's_order": {"agree": 6, "disagree": 0}}, "r²SCAN against r²SCAN+rVV10": {"on_each_member's_sign": {"agree": 4, "disagree": 0}, "on_each_pair's_order": {"agree": 6, "disagree": 0}, "mean_difference": -0.425, "mean_absolute_difference_as_percent_of_the_mean_size": 5.3, "mean_absolute_difference_in_changes_between_members_as_percent_of_their_mean_size": 6.6}, "PBEsol against r²SCAN+rVV10": {"on_each_member's_sign": {"agree": 4, "disagree": 0}, "on_each_pair's_order": {"agree": 6, "disagree": 0}, "mean_difference": 1.49, "mean_absolute_difference_as_percent_of_the_mean_size": 18.7, "mean_absolute_difference_in_changes_between_members_as_percent_of_their_mean_size": 26.0}, "LDA against r²SCAN+rVV10": {"on_each_member's_sign": {"agree": 4, "disagree": 0}, "on_each_pair's_order": {"agree": 6, "disagree": 0}, "mean_difference": 1.69, "mean_absolute_difference_as_percent_of_the_mean_size": 21.0, "mean_absolute_difference_in_changes_between_members_as_percent_of_their_mean_size": 31.5}, "HSE06 against r²SCAN+rVV10": {"on_each_member's_sign": {"agree": 4, "disagree": 0}, "on_each_pair's_order": {"agree": 6, "disagree": 0}, "mean_difference": -0.13, "mean_absolute_difference_as_percent_of_the_mean_size": 1.7, "mean_absolute_difference_in_changes_between_members_as_percent_of_their_mean_size": 3.2}}}, {"quantity": "the wurtzite phase's thickness coupling kt², in %", "methods_and_checks": [{"for": ["AlN", "Al0.75Sc0.25N", "Al0.67Sc0.33N"], "about": "DFT, for one domain at 0 K, from structures that the learned potential PET-MAD proposed. Each functional has its own relaxations. Against measurements, the coupling of stress-free cells in r²SCAN+rVV10 had errors of −4 to +94% (7 values) in AlN and its alloys."}, {"for": ["GaN"], "about": "DFT, for one domain at 0 K, from structures that the learned potential PET-MAD proposed. Each functional has its own relaxations. This quantity wasn't checked against measurements in GaN."}], "members": [{"member": "AlN", "r²SCAN+rVV10": 7.0, "r²SCAN": 6.5, "PBEsol": 7.5, "LDA": 7.9, "HSE06": 7.0}, {"member": "GaN", "r²SCAN+rVV10": 1.9, "r²SCAN": 1.6, "PBEsol": 1.7, "LDA": 1.9, "HSE06": 1.9}, {"member": "Al0.75Sc0.25N", "r²SCAN+rVV10": 18.3, "r²SCAN": 16.3, "PBEsol": 22.0, "LDA": 24.3, "HSE06": 17.9}, {"member": "Al0.67Sc0.33N", "r²SCAN+rVV10": 21.1, "r²SCAN": 20.2, "PBEsol": 23.4, "LDA": 24.4, "HSE06": 21.4}], "agreement": {"margin": 0.15, "all methods": {"on_each_member's_sign": {"agree": 4, "disagree": 0}, "on_each_pair's_order": {"agree": 5, "disagree": 0, "too_close_to_tell": 1}}, "r²SCAN against r²SCAN+rVV10": {"on_each_member's_sign": {"agree": 4, "disagree": 0}, "on_each_pair's_order": {"agree": 6, "disagree": 0}, "mean_difference": -0.925, "mean_absolute_difference_as_percent_of_the_mean_size": 7.7, "mean_absolute_difference_in_changes_between_members_as_percent_of_their_mean_size": 8.0}, "PBEsol against r²SCAN+rVV10": {"on_each_member's_sign": {"agree": 4, "disagree": 0}, "on_each_pair's_order": {"agree": 6, "disagree": 0}, "mean_difference": 1.57, "mean_absolute_difference_as_percent_of_the_mean_size": 13.9, "mean_absolute_difference_in_changes_between_members_as_percent_of_their_mean_size": 19.6}, "LDA against r²SCAN+rVV10": {"on_each_member's_sign": {"agree": 4, "disagree": 0}, "on_each_pair's_order": {"agree": 5, "disagree": 0, "too_close_to_tell": 1}, "mean_difference": 2.55, "mean_absolute_difference_as_percent_of_the_mean_size": 21.1, "mean_absolute_difference_in_changes_between_members_as_percent_of_their_mean_size": 29.6}, "HSE06 against r²SCAN+rVV10": {"on_each_member's_sign": {"agree": 4, "disagree": 0}, "on_each_pair's_order": {"agree": 6, "disagree": 0}, "mean_difference": -0.025, "mean_absolute_difference_as_percent_of_the_mean_size": 1.4, "mean_absolute_difference_in_changes_between_members_as_percent_of_their_mean_size": 3.0}}}, {"quantity": "the wurtzite phase's C33, in GPa", "methods_and_checks": [{"for": ["AlN", "Al0.75Sc0.25N", "Al0.67Sc0.33N"], "about": "DFT, for one domain at 0 K, from structures that the learned potential PET-MAD proposed. Each functional has its own relaxations. Against measurements, the stiffness of stress-free cells in r²SCAN+rVV10 had errors of −16 to +14% (19 values) in AlN and its alloys."}, {"for": ["GaN"], "about": "DFT, for one domain at 0 K, from structures that the learned potential PET-MAD proposed. Each functional has its own relaxations. Against measurements, the stiffness of stress-free cells in r²SCAN+rVV10 had errors of −2 to +5% (5 values) in GaN."}], "members": [{"member": "AlN", "r²SCAN+rVV10": 333.0, "r²SCAN": 333.0, "PBEsol": 308.0, "LDA": 323.0, "HSE06": 331.0}, {"member": "GaN", "r²SCAN+rVV10": 347.0, "r²SCAN": 343.0, "PBEsol": 328.0, "LDA": 352.0, "HSE06": 345.0}, {"member": "Al0.75Sc0.25N", "r²SCAN+rVV10": 200.0, "r²SCAN": 206.0, "PBEsol": 174.0, "LDA": 176.0, "HSE06": 203.0}, {"member": "Al0.67Sc0.33N", "r²SCAN+rVV10": 181.0, "r²SCAN": 182.0, "PBEsol": 162.0, "LDA": 167.0, "HSE06": 179.0}], "agreement": {"margin": 1.5, "all methods": {"on_each_member's_sign": {"agree": 4, "disagree": 0}, "on_each_pair's_order": {"agree": 6, "disagree": 0}}, "r²SCAN against r²SCAN+rVV10": {"on_each_member's_sign": {"agree": 4, "disagree": 0}, "on_each_pair's_order": {"agree": 6, "disagree": 0}, "mean_difference": 0.75, "mean_absolute_difference_as_percent_of_the_mean_size": 1.0, "mean_absolute_difference_in_changes_between_members_as_percent_of_their_mean_size": 4.9}, "PBEsol against r²SCAN+rVV10": {"on_each_member's_sign": {"agree": 4, "disagree": 0}, "on_each_pair's_order": {"agree": 6, "disagree": 0}, "mean_difference": -22.2, "mean_absolute_difference_as_percent_of_the_mean_size": 8.4, "mean_absolute_difference_in_changes_between_members_as_percent_of_their_mean_size": 4.3}, "LDA against r²SCAN+rVV10": {"on_each_member's_sign": {"agree": 4, "disagree": 0}, "on_each_pair's_order": {"agree": 6, "disagree": 0}, "mean_difference": -10.8, "mean_absolute_difference_as_percent_of_the_mean_size": 5.0, "mean_absolute_difference_in_changes_between_members_as_percent_of_their_mean_size": 14.4}, "HSE06 against r²SCAN+rVV10": {"on_each_member's_sign": {"agree": 4, "disagree": 0}, "on_each_pair's_order": {"agree": 6, "disagree": 0}, "mean_difference": -0.75, "mean_absolute_difference_as_percent_of_the_mean_size": 0.8, "mean_absolute_difference_in_changes_between_members_as_percent_of_their_mean_size": 2.4}}}]}